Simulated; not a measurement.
{"formula": "K7Ta(SO4)6", "space_group": "R-3", "property": "dielectric response", "method": {"name": "r²SCAN perturbation theory, at 0 K", "program": "dft", "known_error": "In our tests against measurements, in r²SCAN, electronic permittivities under 5, in transition metals' compounds, were typically 10% off (4 crystals), and static ones under 20 were 4% off (85, mostly measured at room temperature)."}, "notes": ["The indices and the reflectance, at normal incidence, hold well below the gap and above the vibrations, and the polarisability is by Clausius and Mossotti's relation. A single permittivity is a mean over directions, and the single index and the reflectance follow from the mean electronic permittivity. The principal indices are listed lowest first, and the birefringence is their spread.", "Tensors have x along a and y in the plane of a and b, and a Born tensor is that of the atom at its site's listed position, with a row for each direction of the field. An element's sites are numbered in the structure's order.", "The listed frequencies are harmonic, at Γ and transverse, with each degenerate set given once. Stability away from Γ wasn't calculated.", "The values leave out spin–orbit coupling.", "The remaining notes are on the crystal's structure and ground state.", "In a wide-gap oxide of Ti, V, Nb, Ta, Mo or W, the gap in r²SCAN is typically 0 to 15% below the measured edge of absorption, by our tests.", "With spin–orbit coupling a gap in r²SCAN is usually too narrow, so it needn't be nearer the real one than the gap without."], "caution": "Some of these results are doubtful; see the notes after them.", "values": {"static_permittivity": 7.02, "electronic_permittivity": 2.33, "ionic_permittivity": 4.68, "refractive_index": 1.53, "principal_refractive_indices": [1.523, 1.523, 1.536], "birefringence": 0.013, "reflectance_below_the_gap": 0.044, "electronic_polarisability_Å3_per_formula_unit": 45.6, "static_permittivity_tensor": [[6.19, 0, 0], [0, 6.19, 0], [0, 0, 8.68]], "electronic_permittivity_tensor": [[2.32, 0, 0], [0, 2.32, 0], [0, 0, 2.36]], "born_charges_e": [{"site": "K1", "mean": 1.16, "tensor": [[1.05, 0.05, 0], [-0.05, 1.05, 0], [0, 0, 1.36]]}, {"site": "K2", "mean": 1.24, "tensor": [[1.18, -0.03, -0.01], [-0.01, 1.37, -0.04], [0.03, -0.04, 1.18]]}, {"site": "Ta", "mean": 6.24, "tensor": [[5.97, 1.3, 0], [-1.3, 5.97, 0], [0, 0, 6.76]]}, {"site": "S", "mean": 3.67, "tensor": [[3.11, -0.6, -0.44], [-0.05, 4.13, 0.64], [-0.04, 0.77, 3.79]]}, {"site": "O1", "mean": -1.39, "tensor": [[-1.02, -0.03, 0.39], [-0.04, -1.12, 0.09], [0.28, 0.33, -2.04]]}, {"site": "O2", "mean": -1.37, "tensor": [[-1.44, 0.62, -0.27], [0.64, -1.61, 0.24], [-0.18, 0.04, -1.06]]}, {"site": "O3", "mean": -2.08, "tensor": [[-1.13, 0.64, 0.58], [0.79, -2.84, -1.66], [0.65, -1.7, -2.25]]}, {"site": "O4", "mean": -1.31, "tensor": [[-1.74, 0.53, 0.03], [0.24, -1.22, 0.05], [0.21, -0.08, -0.97]]}], "infrared_active_frequencies_cm-1": [18, 45, 58, 70, 72, 82, 101, 120, 133, 133, 143, 144, 156, 159, 170, 181, 181, 205, 276, 279, 425, 438, 440, 451, 581, 584, 592, 595, 659, 660, 824, 836, 1050, 1051, 1194, 1215, 1236, 1260], "permittivity_that_each_adds": [0.46, 0.13, 0.36, 0.07, 0.01, 0.43, 0.29, 0.06, 0.18, 0.06, 0.41, 0.05, 0.13, 0.14, 0.05, 0.13, 0.39, 0.04, 0.35, 0.19, 0.02, 0.04, 0.0, 0.0, 0.02, 0.06, 0.01, 0.02, 0.01, 0.02, 0.16, 0.24, 0.01, 0.01, 0.04, 0.09, 0.01, 0.0], "other_optical_frequencies_cm-1": [39, 64, 65, 70, 83, 95, 111, 114, 126, 132, 139, 145, 166, 179, 191, 208, 250, 273, 430, 432, 452, 452, 582, 583, 592, 599, 655, 663, 873, 1028, 1048, 1111, 1206, 1219, 1237, 1242], "highest_polar_longitudinal_frequency_cm-1": 1266}, "structure": {"cell": {"a": 15.257, "c": 9.233}, "sites": [["K", "3a", 0, 0, 0], ["K", "18f", 0.0639, 0.2834, 0.1149], ["Ta", "3b", 0, 0, 0.5], ["S", "18f", 0.0335, 0.1914, 0.7243], ["O", "18f", -0.0109, 0.1528, 0.8671], ["O", "18f", -0.0044, 0.7385, 0.3352], ["O", "18f", 0.0153, 0.9028, 0.3779], ["O", "18f", 0.1028, 0.5784, 0.389]], "relaxed_in": "r²SCAN", "starting_structure": "a measured one from the Crystallography Open Database"}, "ground_state": {"method": "r²SCAN", "program": "dft", "energy_above_hull_meV_per_atom": 0, "magnetic_order": "none"}, "notes_on_the_results": {"notes": ["Of the 4.68 that the ions add to the mean permittivity, 0.46 comes from the vibration at 18 cm⁻¹ (kinetic energy 65% O and 31% K), 0.43 from that at 82 cm⁻¹ (52% K and 35% O) and 0.41 from that at 143 cm⁻¹ (70% K and 22% O). The polar vibrations' mean frequency, weighted by what each adds and taken over inverse squares, is 52 cm⁻¹.", "The lowest optical vibration's kinetic energy is 65% O and 31% K, and the highest one's 55% O and 45% S.", "The lowest frequency is too near zero to tell whether the crystal would distort, since for such a vibration a real one under 20 cm⁻¹ can't be told from an imaginary one.", "The structure's symmetry forbids piezoelectricity."]}, "run_times": {"this_property": ["r²SCAN DFPT Γ-point phonons, permittivity and Born charges with their ground state (38 atoms, 3×3×3 k-mesh, further k-points of its own for the field's response): 75 s on 16 vCPUs (AMD EPYC)."]}}